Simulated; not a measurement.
{"formula": "NaCaAlF6·H2O", "space_group": "P2_1/c", "property": "elastic stiffness", "method": {"name": "r²SCAN, from the stresses under strains of about 1% with the atoms relaxed, at 0 K", "program": "dft", "known_error": "In our tests of r²SCAN on semiconductors and insulators without moments, the bulk modulus was typically 6% from the measured one (167 crystals), and the shear modulus 4%, mostly too high (57)."}, "notes": ["The constants are the independent ones, in Voigt's notation, with x along a and y in the plane of a and b.", "The first three moduli are a polycrystal's, as Hill's means of Reuss's and Voigt's bounds, and they give the sound speeds and the Debye temperature. The hydrostatic bulk modulus is a single crystal's, in the limit of zero pressure. The minimum conductivity is Cahill's estimate of what vibrations alone would carry in the same solid fully disordered, at high temperature, and isn't the crystal's.", "An elastically stable crystal can still have unstable vibrations.", "The remaining notes are on the crystal's structure and ground state.", "The gap of a halide in r²SCAN is typically 25 to 35% too narrow, by our tests."], "values": {"bulk_modulus_GPa": 70.8, "shear_modulus_GPa": 35.0, "young_modulus_GPa": 90.1, "poisson_ratio": 0.29, "elastically_stable": true, "elastic_constants_GPa": {"C11": 110, "C12": 47.7, "C13": 47.7, "C22": 113, "C23": 52.9, "C33": 122, "C44": 32.2, "C55": 33.6, "C66": 46.5, "C15": -6.0, "C25": -1.1, "C35": -7.9, "C46": -4.4}, "density_g_per_cm3": 3.02, "hydrostatic_bulk_modulus_GPa": 70.3, "bulk_modulus_bounds_GPa": [70.3, 71.3], "shear_modulus_bounds_GPa": [34.4, 35.6], "universal_anisotropy_index": 0.18, "bulk_over_shear_modulus": 2.02, "young_moduli_along_x_y_z_GPa": [82.7, 82.0, 88.9], "linear_compressibilities_along_x_y_z_per_TPa": [5.38, 4.6, 4.24], "longitudinal_sound_speed_km_per_s": 6.24, "transverse_sound_speed_km_per_s": 3.4, "mean_sound_speed_km_per_s": 3.8, "debye_temperature_K": 522, "minimum_lattice_thermal_conductivity_W_per_m_K": 1.5}, "measured": ["Measured: density 2.98 g/cm³ (thomsenolite).", "Measured: density 2.98 g/cm³ (thomsenolite, measured specific gravity)."], "structure": {"cell": {"a": 5.546, "b": 5.515, "c": 16.065, "beta": 96.2}, "sites": [["Na", "4e", 0.247, 0.134, 0.2522], ["Ca", "4e", 0.3112, 0.6711, 0.4013], ["Al", "4e", 0.2171, 0.6755, 0.1394], ["O", "4e", 0.2989, 0.1577, 0.0075], ["H", "4e", 0.1926, 0.102, 0.0482], ["H", "4e", 0.2419, 0.1804, 0.4917], ["F", "4e", 0.0524, 0.5344, 0.6256], ["F", "4e", 0.064, 0.0092, 0.3733], ["F", "4e", 0.1825, 0.6984, 0.2504], ["F", "4e", 0.2406, 0.66, 0.0291], ["F", "4e", 0.4034, 0.0909, 0.6595], ["F", "4e", 0.4901, 0.6388, 0.6573]], "relaxed_in": "r²SCAN", "starting_structure": "a measured one from the Crystallography Open Database"}, "ground_state": {"method": "r²SCAN", "program": "dft", "energy_above_hull_meV_per_atom": 0, "magnetic_order": "none"}, "run_times": {"this_property": ["r²SCAN relaxation in a fixed cell for the elastic constants, 9 runs (48 atoms, 50 k-points): from 22 s (2 steps) to 89 s (5 steps) on 16 vCPUs (Intel Xeon), summing to 11 min."]}}